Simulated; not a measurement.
{"formula": "MnNb3(PO4)6", "space_group": "P1", "property": "band gap", "method": {"name": "HSE06, without phonons or spin–orbit coupling", "program": "dft", "known_error": "In our tests on 44 magnetic insulators of 3d metals, HSE06 missed the measured gap, mostly an edge of absorption, by 0.7 eV on average, and was usually too wide."}, "notes": ["The least direct gap is taken within one spin.", "HSE06's band edges were sought on its k-mesh, at points where the ground state's bands lie at or near their edges, and where its own levels pointed to a narrower gap. So a place that symmetry doesn't fix is usually taken from those bands, and is only rough.", "Excitations within a partly filled d shell can absorb light far below this gap.", "Coordinates of k are in the reciprocal axes of the conventional cell.", "The remaining notes are on the crystal's structure and ground state.", "r²SCAN+U can choose the wrong magnetic order, or give one to a crystal that really has none.", "With a U, an order of the d orbitals can distort a crystal far more than it really does."], "caution": "The crystal's structure or ground state is in some doubt; see the notes after the results.", "values": {"band_gap_eV": 2.99, "gap_type": "indirect", "valence_top_at": "zone-boundary point k = (0.5, −0.5, 0)", "conduction_bottom_at": "zone-boundary point k = (0.5, 0, 0)", "least_direct_gap_eV": 3.05, "least_direct_gap_at": "near k = (0.39, −0.03, 0.01)", "sizes_of_the_largest_moments_within_atomic_spheres_μB": {"Mn": 3.33}}, "structure": {"cell": {"a": 8.58, "b": 8.626, "c": 8.874, "alpha": 90.77, "beta": 118.07, "gamma": 119.61}, "sites": [["Mn", "1a", 0, 0, 0], ["Nb", "1a", 0.4242, 0.7113, 0.1406], ["Nb", "1a", 0.4297, 0.2137, 0.6488], ["Nb", "1a", 0.9934, 0.4965, 0.4933], ["P", "1a", 0.2044, 0.8231, 0.3159], ["P", "1a", 0.2052, 0.89, 0.8239], ["P", "1a", 0.488, 0.3802, 0.3121], ["P", "1a", 0.4962, 0.6112, 0.8166], ["P", "1a", 0.9314, 0.1048, 0.309], ["P", "1a", 0.9306, 0.3211, 0.8225], ["O", "1a", 0.0431, 0.8922, 0.847], ["O", "1a", 0.0477, 0.841, 0.1594], ["O", "1a", 0.0811, 0.6387, 0.3489], ["O", "1a", 0.0855, 0.729, 0.6525], ["O", "1a", 0.1148, 0.5042, 0.9843], ["O", "1a", 0.1264, 0.1361, 0.4817], ["O", "1a", 0.285, 0.5591, 0.6463], ["O", "1a", 0.3187, 0.2072, 0.1517], ["O", "1a", 0.3443, 0.0738, 0.7972], ["O", "1a", 0.3451, 0.9858, 0.4925], ["O", "1a", 0.3604, 0.864, 0.9841], ["O", "1a", 0.3639, 0.8117, 0.2875], ["O", "1a", 0.4682, 0.6111, 0.9764], ["O", "1a", 0.4705, 0.55, 0.2837], ["O", "1a", 0.4941, 0.3523, 0.4853], ["O", "1a", 0.5109, 0.4418, 0.7918], ["O", "1a", 0.6808, 0.7918, 0.8428], ["O", "1a", 0.7093, 0.4441, 0.349], ["O", "1a", 0.7195, 0.2787, 0.7965], ["O", "1a", 0.73, 0.9197, 0.2748], ["O", "1a", 0.9067, 0.2647, 0.3438], ["O", "1a", 0.921, 0.365, 0.6512], ["O", "1a", 0.9516, 0.1076, 0.1487], ["O", "1a", 0.952, 0.1609, 0.8419]], "relaxed_in": "r²SCAN+U (U = 1.7 eV on Mn)", "starting_structure": "a calculated one from the Materials Project"}, "ground_state": {"method": "r²SCAN+U", "program": "dft", "energy_above_hull_meV_per_atom": 0, "band_gap_eV": 1.39, "magnetic_order": "ferromagnetic", "kind_of_order_is_decided_in_this_method": false}, "notes_on_the_results": {"notes": ["Both edges belong to the majority spin.", "The remaining notes are on the crystal's structure and ground state.", "The crystal's relaxation began in space group R3 with 34 atoms in the primitive cell, and didn't keep that symmetry.", "The magnetic order is undecided, since the lowest states are too close to rank with confidence. The spins lie 8.6 Å or more apart and hardly couple, so they would be paramagnetic at all but the lowest temperatures.", "The gap depends on the order: in r²SCAN+U and on the same k-points, another state, with opposed spins and no net moment, has a gap that is 0.09 eV wider."]}, "run_times": {"this_property": ["HSE06 single point with band energies (34 atoms, 3×3×3 k-mesh, bands at 12 k-points, spin-polarised): 2.5 min on 32 vCPUs (AMD EPYC)."]}}